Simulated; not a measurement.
{"formula": "Sc5CoCu4", "space_group": "P4/mmm", "property": "magnetic moments under pressure", "method": {"name": "r²SCAN, from cells of slightly less and more volume with the shape and atoms relaxed, at 0 K", "program": "dft", "known_error": "In our tests of r²SCAN on three strongly magnetic metals, the net moment's fall with pressure was within 12% of the measured one in two of them, but three times too small in YFe₂, and in 29 crystals whose d ln m/d ln V was 1 or more, another meta-GGA found no magnetic order in half, and typically differed by a factor of two in the rest."}, "notes": ["The remaining notes are on the crystal's structure and ground state.", "r²SCAN puts the magnetic metals Cr, Fe and Co too low in energy beside many of their compounds, so one that has been made can seem unstable, most of all where that element is among its competing phases.", "r²SCAN can give a metal moments that are too large, or that the real one lacks, and can choose the wrong order."], "values": {"log_moment_slope_with_log_volume": 1.57, "hydrostatic_bulk_modulus_GPa": 96.1}, "structure": {"cell": {"a": 3.212, "c": 16.18}, "sites": [["Sc", "1a", 0, 0, 0], ["Sc", "2g", 0, 0, 0.2015], ["Sc", "2g", 0, 0, 0.4056], ["Co", "1d", 0.5, 0.5, 0.5], ["Cu", "2h", 0.5, 0.5, 0.1002], ["Cu", "2h", 0.5, 0.5, 0.3035]], "relaxed_in": "r²SCAN", "starting_structure": "a calculated one from the Alexandria database"}, "ground_state": {"method": "r²SCAN", "program": "dft", "energy_above_hull_meV_per_atom": 1, "magnetic_order": "antiferromagnetic"}, "notes_on_the_results": {"notes": ["With 2% less and more volume (steps of 0.02 in ln V), and the shape and atoms relaxed, in the same magnetic order, the pressure changes by +2.00 and −1.84 GPa, which is a bulk modulus of 96.1 GPa. Each 1% of volume changes a by 0.34% and c by 0.32%.", "The integral of the spin density's size, which is 0.24 μB per atom, changes by −3.20% when squeezed and by +3.06% when stretched, so d ln m/d ln V is 1.57."]}, "run_times": {"this_property": ["r²SCAN relaxation in a fixed cell, 5 runs (20 atoms, 256 k-points, spin-polarised): from 47 s (1 step) to 3.1 min (3 steps) on 16 vCPUs, summing to 9.1 min."]}}